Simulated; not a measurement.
{"material": "amorphous Si₈₅C₁₅ at 2.412 g/cm³", "family": "covalent amorphous films", "design": {"base": "Si", "second": "C", "second_percent": 15, "third": null, "third_percent": 0, "fourth": null, "fourth_percent": 0, "packing": 101}, "nominal_atomic_percent": {"C": 15.0, "Si": 85.0}, "method": "One cell of this glass, which learned potentials quenched from the melt and DFT then relaxed. One cell's values scatter about the glass's. Springs hindered gas molecules from forming while it was hot, and where there is Si they also hinder any O from bonding to C or H. The density is an input. So fast a quench leaves far more dangling bonds than a real film has, and the composition may really crystallise or unmix. VASP then calculated the cells in r²SCAN+rVV10 at one k-point, without spin. A cell counts as relaxed if no force is over 0.15 eV/Å. A learned potential proposes how the ions follow a strain or a field, and directions in which it slides are pinned. That can leave one cell's modulus a fifth too high. The moduli are Voigt's averages, an upper bound. Neighbours are counted within 0.4 Å of the sum of their covalent radii but not across four-membered rings, and their means are over the atoms other than hydrogen. The mean bond length averages each kind of bond's median, and leaves out bonds to hydrogen. The formation energy is from the elements' crystals and molecules, whose runs had their own cutoff and k-meshes, with no correction. The electrons' responses are plain r²SCAN's. The spectrum is of independent electrons on a finer mesh, with the empty bands raised by HSE06's shift. The index is at 633 nm, from ε∞ in a finite field, with that spectrum's dispersion. A defect's absorption can pull a cell's index below √ε∞.", "check_against_measurements": {"summary": "Against measurements on deposited films, at their measured densities, this method's mean error, and its root-mean-square error in a change, were: Young's modulus 15% high and 31% (9 cases, and 4 with no value); index 31% high and 76% (10 cases, and 7 with no value); dielectric constant κ 4% low and 23% (13 cases, and 1 with no value). Over amorphous materials of all sorts, they were 1% high and 2% for 50 bond lengths, and 1% high and 13% for 53 coordination numbers. The index did no better than predicting no change. No formation energy or thermal conductivity was compared.", "properties": {"Young's modulus": {"bar": "missed, with an error in a change of 31%, against a bar of 22% and 143% for predicting no change", "least_change_taken_as_resolved": "37%"}, "dielectric constant κ": {"bar": "missed, with an error in a change of 23%, against a bar of 15% and 40% for predicting no change", "least_change_taken_as_resolved": "27%"}, "mean bond length": {"bar": "missed, with an error in a change of 2.7% among films, against a bar of 2% and 22% for predicting no change", "least_change_taken_as_resolved": "4%"}, "mean coordination number": {"bar": "missed, with an error in a change of 13% (15% among films), against a bar of 10% and 69% for predicting no change", "least_change_taken_as_resolved": "17%"}}, "failed": {"refractive index": "an error in a change of 76%, against a bar of 3.5% and 18% for predicting no change"}}, "atoms_in_the_cell": {"C": 15, "Si": 85}, "density_g_per_cm3": 2.412, "youngs_modulus_gpa": 134.953, "mean_coordination": 3.9, "mean_bond_length_angstrom": 2.237, "formation_energy_ev_per_atom": 0.267, "pressure_gpa": -2.734, "bulk_modulus_gpa": 76.952, "shear_modulus_gpa": 55.871, "hse06_gap_between_levels_at_gamma_ev": 0.469, "failures": ["It gave no response to a field. Its gap in r²SCAN is under 0.25 eV, which is too narrow for a finite field."], "structure_from_the_learned_potential": {"cubic_cell_side_angstrom": 12.091, "positions_angstrom": {"C": [[3.518, 2.434, 6.349], [1.239, 3.904, 4.839], [3.36, 2.554, 3.174], [1.818, 6.267, 7.15], [3.946, 8.159, 0.826], [6.147, 3.742, 3.425], [4.34, 7.405, 7.169], [3.852, 5.171, 5.04], [9.031, 4.847, 3.759], [1.462, 0.777, 4.829], [6.696, 6.686, 2.309], [4.463, 7.895, 3.965], [1.535, 6.744, 3.82], [6.65, 5.894, 5.367], [3.881, 5.283, 1.978]], "Si": [[9.732, 10.633, 11.695], [5.644, 8.374, 8.194], [1.509, 9.444, 5.662], [1.341, 0.242, 3.0], [7.196, 11.979, 8.524], [2.22, 2.411, 7.781], [11.444, 9.482, 4.684], [8.598, 12.046, 6.52], [10.053, 0.687, 0.517], [2.233, 9.009, 9.73], [1.927, 5.621, 2.219], [9.883, 6.367, 10.255], [11.408, 7.678, 1.47], [7.833, 5.527, 9.453], [8.376, 7.538, 11.548], [1.883, 0.137, 8.271], [5.408, 9.569, 4.267], [7.641, 8.41, 2.516], [9.406, 8.798, 1.037], [0.867, 6.384, 0.227], [2.589, 8.318, 3.887], [7.726, 7.398, 8.024], [7.207, 5.295, 3.656], [4.511, 11.111, 5.937], [10.28, 1.131, 3.24], [2.847, 7.435, 11.468], [2.416, 2.42, 4.809], [10.598, 0.78, 7.39], [2.914, 3.285, 9.994], [5.146, 9.474, 0.188], [4.421, 0.972, 3.321], [2.023, 5.565, 5.249], [11.902, 5.191, 10.499], [7.669, 8.975, 4.77], [2.194, 11.587, 6.025], [7.365, 5.938, 0.711], [4.893, 1.279, 5.647], [4.78, 6.992, 2.205], [10.058, 3.731, 2.758], [4.766, 2.164, 10.966], [0.303, 3.254, 6.303], [6.597, 4.279, 6.418], [11.859, 1.227, 11.115], [6.71, 2.636, 4.857], [9.426, 9.945, 5.963], [8.517, 3.835, 0.938], [5.958, 5.368, 11.016], [1.819, 2.341, 2.011], [6.573, 2.873, 1.825], [12.034, 9.753, 10.5], [3.568, 0.228, 11.697], [3.533, 5.824, 7.94], [5.247, 10.693, 8.13], [2.66, 9.299, 1.744], [4.31, 4.19, 3.427], [11.889, 11.855, 9.255], [4.295, 4.115, 6.534], [6.926, 1.914, 9.833], [3.292, 11.525, 1.897], [4.916, 3.933, 0.511], [11.117, 8.003, 9.107], [10.837, 4.821, 6.912], [1.904, 1.949, 11.744], [0.468, 3.947, 3.069], [4.899, 6.695, 5.389], [11.74, 1.229, 5.328], [9.955, 2.995, 8.074], [2.487, 8.053, 7.371], [8.84, 2.326, 11.301], [3.724, 5.578, 10.249], [8.071, 6.979, 5.823], [9.979, 5.888, 4.924], [9.305, 9.075, 8.177], [0.411, 9.675, 0.931], [10.821, 3.106, 10.24], [6.544, 8.726, 10.519], [0.224, 6.117, 8.196], [6.187, 10.316, 2.12], [11.531, 11.033, 2.78], [7.703, 3.537, 8.324], [8.179, 0.908, 4.348], [6.631, 0.524, 2.576], [11.729, 7.245, 3.786], [8.212, 10.35, 9.878], [3.42, 11.055, 9.647]]}}, "structure_relaxed_by_dft": {"cubic_cell_side_angstrom": 12.091, "positions_angstrom": {"C": [[3.525, 2.431, 6.35], [1.239, 3.903, 4.814], [3.367, 2.548, 3.156], [1.813, 6.267, 7.154], [3.936, 8.167, 0.797], [6.15, 3.74, 3.426], [4.347, 7.407, 7.176], [3.856, 5.173, 5.03], [9.047, 4.853, 3.766], [1.469, 0.774, 4.831], [6.712, 6.687, 2.311], [4.462, 7.894, 3.962], [1.535, 6.742, 3.81], [6.656, 5.89, 5.375], [3.894, 5.274, 1.963]], "Si": [[9.704, 10.645, 11.701], [5.67, 8.371, 8.187], [1.517, 9.457, 5.661], [1.36, 0.199, 3.006], [7.154, 11.995, 8.536], [2.191, 2.416, 7.771], [11.443, 9.485, 4.689], [8.556, 12.083, 6.533], [10.005, 0.704, 0.495], [2.184, 8.986, 9.701], [1.923, 5.615, 2.205], [9.878, 6.377, 10.263], [11.424, 7.684, 1.465], [7.863, 5.514, 9.422], [8.384, 7.557, 11.564], [1.846, 0.148, 8.279], [5.41, 9.575, 4.293], [7.653, 8.411, 2.524], [9.417, 8.818, 1.064], [0.87, 6.395, 0.227], [2.583, 8.313, 3.884], [7.772, 7.415, 8.019], [7.218, 5.284, 3.664], [4.502, 11.116, 5.952], [10.301, 1.119, 3.252], [2.831, 7.439, 11.438], [2.424, 2.427, 4.796], [10.59, 0.782, 7.378], [2.875, 3.262, 10.004], [5.249, 9.389, 0.222], [4.477, 0.993, 3.306], [2.026, 5.564, 5.236], [11.892, 5.19, 10.524], [7.677, 8.991, 4.781], [2.188, 11.596, 6.041], [7.336, 5.955, 0.688], [4.899, 1.266, 5.635], [4.795, 6.982, 2.212], [10.062, 3.749, 2.737], [4.726, 2.131, 10.969], [0.3, 3.263, 6.286], [6.608, 4.276, 6.426], [11.828, 1.208, 11.13], [6.716, 2.644, 4.866], [9.422, 9.982, 5.962], [8.519, 3.878, 0.935], [5.941, 5.378, 10.988], [1.805, 2.29, 2.005], [6.62, 2.864, 1.835], [11.912, 9.787, 10.551], [3.567, 0.173, 11.703], [3.526, 5.81, 7.926], [5.223, 10.68, 8.142], [2.664, 9.297, 1.745], [4.313, 4.186, 3.419], [11.851, 11.844, 9.249], [4.307, 4.117, 6.528], [6.893, 1.939, 9.854], [3.347, 11.495, 1.948], [4.966, 3.885, 0.483], [11.111, 8.003, 9.116], [10.837, 4.834, 6.942], [1.88, 1.883, 11.738], [0.476, 3.923, 3.025], [4.903, 6.693, 5.383], [11.743, 1.234, 5.338], [9.97, 2.988, 8.09], [2.479, 8.063, 7.36], [8.808, 2.353, 11.31], [3.704, 5.572, 10.239], [8.083, 6.988, 5.817], [9.998, 5.898, 4.943], [9.323, 9.121, 8.168], [0.437, 9.682, 0.924], [10.819, 3.107, 10.269], [6.587, 8.737, 10.466], [0.235, 6.115, 8.224], [6.151, 10.342, 2.153], [11.532, 11.026, 2.772], [7.706, 3.515, 8.317], [8.203, 0.936, 4.36], [6.684, 0.538, 2.566], [11.732, 7.251, 3.79], [8.215, 10.383, 9.871], [3.376, 11.034, 9.634]]}}, "run_times": ["melt and quenches on learned NEPs in LAMMPS, and an anneal on PET-MAD-S 1.6, 6 runs (100 atoms): 3,216 to 5,868 s each on 4 vCPUs (AMD EPYC).", "r²SCAN+rVV10 relaxation in VASP, 6 runs (100 atoms): 435 to 985 s each on 16 vCPUs (AMD EPYC, Intel Xeon).", "r²SCAN response to a field in VASP, with no result, 3 runs: 54 to 81 s each on 16 vCPUs (AMD EPYC).", "r²SCAN+rVV10 elastic constants in VASP, 6 runs (100 atoms): 599 to 1,181 s each on 16 vCPUs (AMD EPYC, Intel Xeon).", "HSE06 levels in VASP, 4 runs (100 atoms): 76 to 496 s each on 16 vCPUs (AMD EPYC, Intel Xeon).", "r²SCAN optical spectrum in VASP, 4 runs (100 atoms): 333 to 903 s each on 16 vCPUs (AMD EPYC, Intel Xeon).", "r²SCAN response to a field in VASP (100 atoms): 2,493 s on 16 vCPUs (AMD EPYC).", "r²SCAN+rVV10 force constants in VASP (100 atoms): 469 s on 16 vCPUs (AMD EPYC)."]}